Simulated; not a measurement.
{"formula": "CrAl7", "space_group": "Fm-3m", "property": "orbital make-up of the electronic states", "method": {"name": "r²SCAN, with Löwdin's projections of the states", "program": "our DFT code", "known_error": "In our tests on 61 crystals, our DFT code and VASP agreed within 0.05 eV on a centre and 1 point on a share nine times in ten, but another choice of orbitals often changes a share by 10 to 60% of itself, and typically moves a centre by 0.1 eV, or by 0.3 for an early metal's d and 0.7 for a metal's p."}, "notes": ["Our DFT code projects the states on free atoms' orbitals, made orthogonal by Löwdin's method, and our own script averages over energy, so counts and shares are approximate.", "A shell's centre is the mean energy of the middle 80% of its filled states, over all its element's atoms, and its marks are the means around their 10% and 90% points. Its count includes its share of the bonds, so a formally empty shell has one too.", "Energies are from the Fermi level, and states are counted down to −17 eV. A shell may have gaps between its marks, so its centre is a mean and needn't be a level. Weight in a distant band can pull a mark far out, and the centre too.", "Densities of states are of both spins, and are converged to about 5%, except beside narrow peaks and in dips. Those at the Fermi level are averaged over about 0.1 eV, so beside a steep edge they take in its tail.", "The rest of the states lies in shells that aren't named, such as most elements' outer s, or in no orbital, as between the atoms. Most metals' empty p shells aren't projected on, so their neighbours' counts and shares take in part of that weight.", "The remaining notes are on the crystal's structure and ground state.", "r²SCAN puts the magnetic metals Cr, Fe and Co too low in energy beside many of their compounds, so one that has been made can seem unstable, most of all where that element is among its competing phases.", "r²SCAN can give a metal moments that are too large, or that the real one lacks, and can choose the wrong order."], "structure": {"cell": {"a": 7.925}, "sites": [["Cr", "4a", 0, 0, 0], ["Al", "4b", 0.5, 0.5, 0.5], ["Al", "24d", 0, 0.25, 0.25]], "relaxed_in": "r²SCAN", "starting_structure": "a calculated one from the Alexandria database"}, "values": {"filled_shells": {"Cr 3d": {"electrons_per_atom": 5.2, "centre_eV": -2.1, "lower_mark_eV": -4.1, "upper_mark_eV": -0.7}, "Al 3p": {"electrons_per_atom": 2.1, "centre_eV": -4.37, "lower_mark_eV": -8.8, "upper_mark_eV": -0.9}}, "states_at_the_fermi_level_per_eV_per_atom": 0.39, "mean_states_per_eV_per_atom_in_ranges_from_the_fermi_level": {"−1.5 to 0 eV": 0.45, "−0.3 to 0 eV": 0.37, "0 to 0.3 eV": 0.4, "0 to 1.5 eV": 0.42}, "shares_at_the_fermi_level_percent": {"Al 3p": 55, "Cr 3d": 17, "the rest": 29}, "states_at_the_fermi_level_per_eV_per_atom_of_its_element": {"Cr 3d": 0.52, "Al 3p": 0.25}}, "ground_state": {"method": "r²SCAN", "program": "our DFT code", "energy_above_hull_meV_per_atom": 43, "magnetic_order": "ferromagnetic"}, "notes_on_the_results": {"notes": ["Within 1.5 eV of the Fermi level the density of states, per eV and atom and averaged over about 0.1 eV, is highest (0.75) at −1.45 eV. It stays above half of that from −2.12 to −1.02 eV, which reaches beyond those 1.5 eV. Within 1.5 eV of the Fermi level it is lowest (0.33) at −0.35 eV."]}, "run_times": {"this_property": ["Our DFT code, r²SCAN single point with density of states, 2 runs (8 atoms, 14×14×14 k-mesh for the density of states, spin-polarised): 11 s (8×8×8 k-mesh) and 16 s (12×12×12 k-mesh) on 16 vCPUs (AMD EPYC)."]}}